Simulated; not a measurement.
{"series": "the Si 2p line of a film, from that of the amorphous Si₃N₄ beside it, by the film", "what_changes": "the film or its model, and with it the interfaces' bonds and dipoles", "about": "These values are gathered from the members' own records, and the series may have further members that aren't given here. A pair of members is compared in the methods that have both. The methods disagree on it if two put it in opposite orders, each by more than any stated margin, and it's otherwise too close to tell if one is within that margin. Signs are counted likewise. A percentage is null where the mean size is within the margin. Agreement between methods doesn't show that they're right.", "quantities": [{"quantity": "the shift between their mean lines, in eV", "methods_and_checks": ["XPS binding energies by ΔSCF in VASP 6.6.1, with plane waves to 420 eV and PAW potentials, in the screened hybrid HSE06, the meta-GGA r²SCAN and the GGA PBEsol, each self-consistent. A binding energy is the total energy with one core electron taken from one atom, less the ground state's, with the atoms held. The valence electrons relax about the hole. The hole is spherical and has no spin, and the other core electrons are frozen, so there are no multiplets, spin–orbit splittings, satellites or widths. The structures were relaxed beforehand in our DFT code's HSE06. The runs have the one k-point (¼, ¼, ¼). The electron leaves the cell, and the hole's periodic images are removed by this study's own solution of Komsa and Pasquarello's model, with the layers' calculated optical permittivities. That leaves a lone hole at its nearest interface, with the thick layer on each side going on for ever, and with any layer of under 8.5 Å between them as it is. No layer has free carriers. Each binding energy is calculated as a difference from the same line in a gas, and put on an absolute scale by the measured Si 2p at 107.3 eV in SiH₄ (as given in Ozaki, arXiv:1607.05544, 2016). A shift uses no measured value. The valence edge of amorphous Si₃N₄ is its bulk's, at the layer's middle in the clean stack, in each functional's own bands, and a crystal's includes spin–orbit coupling. Its distance from this cell's last filled level is our DFT code's, with r²SCAN's for PBEsol. A measurement from the Fermi level is higher by that level's height over the edge. Against measurements, this study's HSE06 values (r²SCAN's at metals) were off on average by 0.32 eV (28.4%) in 55 shifts of atoms at interfaces or defects (with the right sign in 50 of the 51 of 0.3 eV or more), 0.33 eV (12.1%) in 16 shifts between layers (with the right sign in 16 of the 16 of 0.3 eV or more) and 0.42 eV (42% of a typical shift of 1 eV) in 38 lines counted from another element's or from a metal's Fermi level. Our marks are 25% with nine right signs in ten for each of the first two groups, and 0.5 eV for the third. By those, the first misses. Without GeO₂'s values, whose miss led us to change Ge's PAW file, the first group was 0.29 eV (26.6%) off, and the first misses. 49 more measured values have no calculated one. A measured peak's assignment to a bonding is itself often inferred, and some were measured on another shell, as Ga's and Ge's 3d. Of the shifts in the first two groups, Si's 36 were 0.20 eV (10.8%) off. As a test of the frozen core, HSE06's shifts between gas molecules were set against all-electron ΔSCF in PySCF: Si 2p was, on average over 5 shifts, 0.26 eV (12%) too large. Each value is a layer's mean, in one small model, and atoms of one bonding differ by a few tenths of an eV in a glass. The core is frozen but for the hole."], "members": [{"member": "amorphous SiO₂, in a stack of SiO₂ on Si₃N₄", "note": "In our DFT code's HSE06 its barrier for holes from amorphous Si₃N₄ into amorphous SiO₂, as a mean over its interfaces, is 0.28 eV (11%) under one laboratory's measurement.", "HSE06": 1.57, "r²SCAN": 1.61, "PBEsol": 1.51}, {"member": "amorphous SiO₂, in a stack of SiO₂ on Si₃N₄ (model 2)", "note": "In our DFT code's HSE06 its barrier for holes from amorphous Si₃N₄ into amorphous SiO₂, as a mean over its interfaces, is 0.03 eV (1%) over one laboratory's measurement.", "HSE06": 1.93, "r²SCAN": 1.95, "PBEsol": 1.85}], "agreement": {"margin": 0.1, "all methods": {"on_each_member's_sign": {"agree": 2, "disagree": 0}, "on_each_pair's_order": {"agree": 1, "disagree": 0}}, "r²SCAN against HSE06": {"on_each_member's_sign": {"agree": 2, "disagree": 0}, "on_each_pair's_order": {"agree": 1, "disagree": 0}, "mean_difference": 0.03, "mean_absolute_difference_as_percent_of_the_mean_size": 1.7, "mean_absolute_difference_in_changes_between_members_as_percent_of_their_mean_size": 5.6}, "PBEsol against HSE06": {"on_each_member's_sign": {"agree": 2, "disagree": 0}, "on_each_pair's_order": {"agree": 1, "disagree": 0}, "mean_difference": -0.07, "mean_absolute_difference_as_percent_of_the_mean_size": 4.0, "mean_absolute_difference_in_changes_between_members_as_percent_of_their_mean_size": 5.6}}}]}